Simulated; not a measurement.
{"formula": "La6SnGe2", "space_group": "Immm", "property": "plasma frequency and Fermi velocity", "method": {"name": "r²SCAN", "program": "The DFT code and BoltzTraP2 26.3.1", "known_error": "In our tests on 28 metals, its plasma frequencies missed the measured ones by 13% in the median and were mostly too high, most of all in the magnets Fe and FeSn, at 1.7 and 2.6 times the measured."}, "notes": ["BoltzTraP2 interpolated the bands from 439 irreducible k-points. The sums over the Fermi surface are at 300 K, without spin–orbit coupling. The plasma frequency is Drude's, unscreened. All electrons are taken to have one mean free path λ, which isn't calculated. Correlations that make electrons heavier are left out.", "These are the figures of the magnetic order that is given, and can change much with that order."], "caution": "The crystal's structure or ground state is in some doubt; see the notes after the results.", "structure": {"cell": {"a": 9.933, "b": 10.426, "c": 11.01}, "sites": [["La", "8l", 0, 0.2032, 0.2418], ["La", "8m", 0.2903, 0, 0.3206], ["La", "8n", 0.2764, 0.1899, 0], ["Sn", "2a", 0, 0, 0], ["Sn", "2c", 0.5, 0.5, 0], ["Ge", "4g", 0, 0.373, 0], ["Ge", "4j", 0.5, 0, 0.1148]], "relaxed_in": "r²SCAN", "starting_structure": "a calculated one from the Alexandria database"}, "values": {"plasma_frequency_eV": 1.48, "rms_fermi_velocity_1e5_m_per_s": 1.92, "resistivity_times_mean_free_path_1e-16_ohm_m2": 47.4, "lowest_plasma_frequency_eV": 1.25, "highest_plasma_frequency_eV": 1.71, "resistivity_times_mean_free_path_along_best_axis_1e-16_ohm_m2": 38.3, "resistivity_times_mean_free_path_along_worst_axis_1e-16_ohm_m2": 60.2, "spin_polarisation_of_current_percent": 6}, "ground_state": {"method": "r²SCAN", "program": "dft", "energy_above_hull_meV_per_atom": 68, "magnetic_order": "ferromagnetic", "kind_of_order_is_decided_in_this_method": false}, "notes_on_the_results": {"notes": ["The plasma frequency is 1.71 eV along b, 1.43 along c and 1.25 along a, with a root mean square of 1.48.", "The resistivity times λ is 38.3 × 10⁻¹⁶ Ω m² along b, 48.6 along c and 60.2 along a, with a harmonic mean of 47.4.", "The mean plasma frequency is 1.07 eV for the majority spin and 1.01 eV for the minority spin, which add in squares. In these sums the two spins have 0.45 and 0.27 states per eV and atom, with root-mean-square velocities of 1.76 and 2.17 × 10⁵ m/s. With one relaxation time, the current's spin polarisation is 6%, in favour of the majority spin.", "The remaining notes are on the crystal's structure and ground state.", "The magnetic order is undecided, since the lowest states are too close to rank with confidence. DFT often gives a metal weak moments that the real one lacks, so this one's may not be real."]}, "run_times": {"this_property": ["r²SCAN single point with band energies, 7 runs (18 atoms, 192 k-points, spin-polarised): from 2.2 min (bands at 27 k-points) to 4.8 min (bands at 320 k-points) on 16 vCPUs, summing to 24 min.", "BoltzTraP2, band interpolation and Boltzmann transport, 4 runs (18 atoms): from 3 s (21 bands, 27 irreducible k-points) to 6 s (22 bands, 439 irreducible k-points) on 4 vCPUs (AMD EPYC), summing to 17 s.", "Together these used 6.5 vCPU-hours."]}}